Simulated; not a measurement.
{"formula": "RbBO2", "space_group": "R-3c", "property": "band gap under pressure", "method": {"name": "r²SCAN, from cells of slightly less and more volume with the shape and atoms relaxed, at 0 K", "program": "dft", "known_error": "In our tests of r²SCAN on nine mostly stiff crystals without moments, the gap's dE/d ln V was on average 1.0 eV from the measured one and its dE/dP 7 meV per GPa, though a soft crystal's error per GPa can be many times that."}, "notes": ["The remaining notes are on the crystal's structure and ground state.", "The gap in r²SCAN is typically 20 to 30% too narrow, by our tests."], "structure": {"cell": {"a": 13.178, "c": 7.719}, "sites": [["Rb", "18e", 0.4388, 0, 0.25], ["B", "18e", 0.1097, 0, 0.25], ["O", "18e", 0.2096, 0, 0.25], ["O", "18e", 0.8952, 0, 0.25]], "relaxed_in": "r²SCAN", "starting_structure": "a measured one from the Crystallography Open Database"}, "values": {"gap_slope_with_pressure_meV_per_GPa": 148, "gap_slope_with_log_volume_eV": -4.22, "least_direct_gap_slope_with_log_volume_eV": -4.22, "hydrostatic_bulk_modulus_GPa": 28.5}, "ground_state": {"method": "r²SCAN", "program": "dft", "energy_above_hull_meV_per_atom": 0, "band_gap_eV": 4.56, "magnetic_order": "none"}, "notes_on_the_results": {"notes": ["With 2% less and more volume (steps of 0.02 in ln V), and the shape and atoms relaxed, the pressure changes by +0.60 and −0.54 GPa, which is a bulk modulus of 28.5 GPa. Each 1% of volume changes a by 0.09% and c by 0.82%.", "The r²SCAN gap changes by +85 meV when squeezed and by −83 meV when stretched, so dE/d ln V is −4.22 eV and dE/dP is 147.9 meV per GPa.", "The gap stays direct, so the least direct gap has nearly the same slope."]}, "run_times": {"this_property": ["r²SCAN relaxation in a fixed cell, 5 runs (24 atoms, 5×5×5 k-mesh): from 10 s (2 steps) to 19 s (4 steps) on 16 vCPUs (AMD EPYC), summing to 65 s.", "r²SCAN single point with band energies, 3 runs (24 atoms, 3×3×3 k-mesh, bands at 13 k-points): 12 to 16 s each on 4 vCPUs (AMD EPYC), summing to 42 s.", "Together these used 20 vCPU-minutes."]}}